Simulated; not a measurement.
{"formula": "AgAlSeS", "space_group": "Cc", "property": "quasiparticle band gap", "method": {"name": "G₀W₀ from r²SCAN with the DFT code's correction for the incomplete basis, without phonons or spin–orbit coupling, but for the values that name the coupling", "program": "The DFT code, with the basis correction from", "known_error": "In our tests on 29 compounds of Ag, G₀W₀ from r²SCAN with the basis correction and the self-energy's diagonal alone missed 16 measured band gaps by 0.2 eV on average (by 7% in the median) and by 0.4 at worst, and was too wide in 4 and too narrow in 12. It lay from 0.27 eV below to 0.70 eV above the 13 measured optical gaps, which excitons can lower, and differed from them by 9% in the median. Spin–orbit coupling was included in those tests."}, "notes": ["For the gap with spin–orbit coupling, each band edge is moved as the coupling moves it in r²SCAN.", "Excitons absorb light below this gap: by some tens of meV in a covalent semiconductor, by up to several tenths of an eV in an oxide, and by 1 to 4 eV where molecular ions or separate groups, such as NO₂⁻ or VO₄³⁻, hold them."], "structure": {"cell": {"a": 8.291, "b": 8.303, "c": 6.677, "beta": 127.36}, "sites": [["Ag", "4a", 0, 0.1414, 0], ["Al", "4a", 0.016, 0.3799, 0.5011], ["Se", "4a", 0.1545, 0.1399, 0.747], ["S", "4a", 0.1173, 0.4013, 0.2543]], "relaxed_in": "r²SCAN", "starting_structure": "a calculated one, made by putting other elements into a structure from the Materials Project or the Crystallography Open Database and relaxing it with the learned potential PET-OMat"}, "values": {"band_gap_eV": 3.15, "gap_type": "direct", "valence_top_at": "Γ", "conduction_bottom_at": "Γ", "least_direct_gap_eV": 3.15, "numerical_error_eV": 0.25, "quasiparticle_weight_at_valence_top": 0.78, "quasiparticle_weight_at_conduction_bottom": 0.81, "gap_between_the_same_states_in_r²SCAN_eV": 2.12, "gap_between_the_same_states_with_bare_exchange_eV": 9.1, "band_gap_with_spin_orbit_eV": 3.14, "least_direct_gap_with_spin_orbit_eV": 3.14}, "ground_state": {"method": "r²SCAN", "program": "dft", "energy_above_hull_meV_per_atom": 4, "band_gap_eV": 2.12, "magnetic_order": "none"}, "notes_on_the_results": {"notes": ["On 48 k-points, with the screening and the empty bands cut off at 100 eV, G₀W₀'s gap is an unconverged 2.81 eV between the final edge states. Extrapolating the mesh, from 24 and 48 points, changes that by +0.02 eV. The DFT code's own correction for the incomplete basis, taken from two further runs on that finer mesh, one without it and one with it and with the program's own choice of bands and screening cutoff, changes it by +0.32 eV. The numerical error is about ±0.25 eV, mostly from the basis. The basis's share of that error isn't measured for this crystal, but is taken as 40% of the correction, and at least 0.25 eV.", "The compact d levels of Ag converge very slowly with the basis in GW, so where they form a band edge, the gap rests on the DFT code's correction for that basis, and may be off by a few tenths of an eV.", "Spin–orbit coupling changes r²SCAN's gap by under 0.02 eV.", "As is usual, this G₀W₀ takes only the self-energy's diagonal, and linearises the quasiparticle equation. The weights Z are from the runs without the basis correction.", "The DFT code gives the quasiparticle levels and their correction for the basis, and our own scripts extrapolate them in k-points and interpolate them onto a denser mesh of k-points."]}, "run_times": {"this_property": ["G₀W₀@r²SCAN quasiparticle energies with their ground state (8 atoms, 24 k-points, 459 bands, 100 eV screening cutoff): 43 s on 4 vCPUs (AMD EPYC).", "G₀W₀@r²SCAN quasiparticle energies with their ground state (8 atoms, 48 k-points, 459 bands, 100 eV screening cutoff): 30 s on 16 vCPUs (AMD EPYC).", "r²SCAN single point with band energies, 2 runs (8 atoms, 60 k-points): 7 s (bands at 1 k-point) and 14 s (bands at 15 k-points) on 4 vCPUs (Intel Xeon).", "G₀W₀@r²SCAN quasiparticle energies without the basis correction, with their ground state (8 atoms, 48 k-points, 459 bands, 100 eV screening cutoff): 2.0 min on 4 vCPUs (Intel Xeon).", "G₀W₀@r²SCAN quasiparticle energies with the basis correction, with their ground state (8 atoms, 48 k-points, 287 bands, 100 eV screening cutoff): 2.4 min on 4 vCPUs (Intel Xeon).", "r²SCAN+SOC single point with band energies (8 atoms, 60 k-points, with a search for the band edges over many further k-points): 10 s on 16 vCPUs (AMD EPYC).", "Together these used 32 vCPU-minutes."]}}